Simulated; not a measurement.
{"formula": "Sr3Ag2Ga7", "space_group": "R-3m", "property": "orbital make-up of the electronic states", "method": {"name": "r²SCAN, with Löwdin's projections of the states", "program": "our DFT code", "known_error": "In our tests on 61 crystals, our DFT code and VASP agreed within 0.05 eV on a centre and 1 point on a share nine times in ten, but another choice of orbitals often changes a share by 10 to 60% of itself, and typically moves a centre by 0.1 eV, or by 0.3 for an early metal's d and 0.7 for a metal's p."}, "notes": ["Our DFT code projects the states on free atoms' orbitals, made orthogonal by Löwdin's method, and our own script averages over energy, so counts and shares are approximate.", "A shell's centre is the mean energy of the middle 80% of its filled states, over all its element's atoms, and its marks are the means around their 10% and 90% points. Its count includes its share of the bonds, so a formally empty shell has one too.", "Energies are from the Fermi level, and states are counted down to −12 eV, or −17 for Ga 4s and Ga 4p. A shell may have gaps between its marks, so its centre is a mean and needn't be a level. Weight in a distant band can pull a mark far out, and the centre too.", "Densities of states are of both spins, and are converged to about 5%, except beside narrow peaks and in dips. Those at the Fermi level are averaged over about 0.1 eV, so beside a steep edge they take in its tail.", "The rest of the states lies in shells that aren't named, such as most elements' outer s, or in no orbital, as between the atoms. Most metals' empty p shells aren't projected on, so their neighbours' counts and shares take in part of that weight.", "The empty d shell of Sr is projected on for the shares, and not for the counts.", "The d shell of Sr is wide enough to take in part of the neighbours' states, so its weight at the Fermi level can be too high."], "values": {"filled_shells": {"Ag 4d": {"electrons_per_atom": 9.8, "centre_eV": -5.3, "lower_mark_eV": -6.2, "upper_mark_eV": -4.3}, "Ga 4s": {"electrons_per_atom": 1.3, "centre_eV": -6.05, "lower_mark_eV": -9.1, "upper_mark_eV": -2.0}, "Ga 4p": {"electrons_per_atom": 2.4, "centre_eV": -2.79, "lower_mark_eV": -7.4, "upper_mark_eV": -0.5}}, "states_at_the_fermi_level_per_eV_per_atom": 0.36, "mean_states_per_eV_per_atom_in_ranges_from_the_fermi_level": {"−1.5 to 0 eV": 0.44, "−0.3 to 0 eV": 0.38, "0 to 0.3 eV": 0.35, "0 to 1.5 eV": 0.31}, "shares_at_the_fermi_level_percent": {"Ga 4p": 55, "Sr 4d": 27, "Ga 4s": 10, "Ag 4d": 2, "the rest": 6}, "states_at_the_fermi_level_per_eV_per_atom_of_its_element": {"Sr 4d": 0.39, "Ag 4d": 0.049, "Ga 4s": 0.06, "Ga 4p": 0.34}}, "structure": {"cell": {"a": 5.719, "c": 27.183}, "sites": [["Sr", "3a", 0, 0, 0], ["Sr", "6c", 0, 0, 0.1422], ["Ag", "6c", 0, 0, 0.3376], ["Ga", "3b", 0, 0, 0.5], ["Ga", "18h", 0.1609, 0.8391, 0.2518]], "relaxed_in": "r²SCAN", "starting_structure": "a calculated one from the Alexandria database"}, "ground_state": {"method": "r²SCAN", "program": "our DFT code", "energy_above_hull_meV_per_atom": 104, "magnetic_order": "none"}, "notes_on_the_results": {"notes": ["Within 1.5 eV of the Fermi level the density of states, per eV and atom and averaged over about 0.1 eV, is highest (0.54) at −1.15 eV. It stays above half of that from −2.43 to +0.72 eV, which reaches beyond those 1.5 eV. Within 1.5 eV of the Fermi level it is lowest (0.27) at +0.80 eV."]}, "run_times": {"this_property": ["Our DFT code, r²SCAN single point with density of states, 2 runs (12 atoms, 7×7×7 k-mesh, 14×14×14 k-mesh for the density of states): 41 to 43 s each on 16 vCPUs (AMD EPYC).", "Of these, the runs added for the analysis of the shells (methods run: r²SCAN) used 11 vCPU-minutes.", "Of these, the runs added for the analysis of the Fermi level (methods run: r²SCAN) used 11 vCPU-minutes.", "A calculation may also rest on runs that weren't added for it."]}}